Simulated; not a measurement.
{"formula": "Cu5IrCl12", "space_group": "C2/m", "property": "electric field gradients and quadrupole couplings", "method": {"name": "r²SCAN+U+rVV10 (U = 3 eV on Cu)", "program": "dft", "known_error": "These runs use the DFT code's usual PAW data, as the ground state did."}, "notes": ["The gradients are for atoms at rest. Vzz is the tensor's principal value of largest size. A coupling is the size of eQVzz/h, for the isotope's tabulated quadrupole moment Q (Stone, IAEA, INDC(NDS)-0833, 2021). A site's number counts its element's sites in the structure's order.", "Spin–orbit coupling is left out, which can move the gradients at and beside Ir. In our tests it moved some heavy elements' by next to nothing, and Bi's in Bi₂Se₃ by over half.", "The gradients are those of the magnetic state, whose order, uneven filling of the orbitals or slight distortion can give a site a gradient or an asymmetry that the structure's symmetry forbids. Where it makes a site's atoms differ, the largest is given. An NQR line leaves out the hyperfine field of that order, which would split it.", "The remaining notes are on the crystal's structure and ground state.", "r²SCAN+U+rVV10 can choose the wrong magnetic order, or give one to a crystal that really has none."], "caution": "The crystal's structure or ground state is in some doubt; see the notes after the results.", "structure": {"cell": {"a": 6.468, "b": 10.115, "c": 11.681, "beta": 102.97}, "sites": [["Cu", "2a", 0, 0, 0], ["Cu", "4g", 0, 0.3332, 0], ["Cu", "4h", 0, 0.1671, 0.5], ["Ir", "2d", 0, 0.5, 0.5], ["Cl", "4i", 0.1455, 0, 0.3954], ["Cl", "4i", 0.3296, 0, 0.8807], ["Cl", "8j", 0.0885, 0.335, 0.3787], ["Cl", "8j", 0.1686, 0.1667, 0.1197]], "relaxed_in": "r²SCAN+U+rVV10 (U = 3 eV on Cu)", "starting_structure": "a calculated one from the Alexandria database"}, "values": {"sites": {"Cu1": {"Vzz_1e21_V_per_m2": -15.0, "asymmetry": 0.07, "isotope": "63Cu", "quadrupole_coupling_size_MHz": 79.9, "highest_NQR_line_MHz": 40.0}, "Cu2": {"Vzz_1e21_V_per_m2": -14.6, "asymmetry": 0.07, "isotope": "63Cu", "quadrupole_coupling_size_MHz": 77.9, "highest_NQR_line_MHz": 39.0}, "Cu3": {"Vzz_1e21_V_per_m2": -6.59, "asymmetry": 0.04, "isotope": "63Cu", "quadrupole_coupling_size_MHz": 35.1, "highest_NQR_line_MHz": 17.5}, "Ir": {"Vzz_1e21_V_per_m2": 8.38, "asymmetry": 0.23, "Vzz_axis": "towards a neighbouring Cl", "isotope": "191Ir", "quadrupole_coupling_size_MHz": 165, "highest_NQR_line_MHz": 83.4}, "Cl1": {"Vzz_1e21_V_per_m2": 13.6, "asymmetry": 0.15, "isotope": "35Cl", "quadrupole_coupling_size_MHz": 26.9, "highest_NQR_line_MHz": 13.5}, "Cl2": {"Vzz_1e21_V_per_m2": -10.0, "asymmetry": 0.43, "isotope": "35Cl", "quadrupole_coupling_size_MHz": 19.8, "highest_NQR_line_MHz": 10.2}, "Cl3": {"Vzz_1e21_V_per_m2": 15.0, "asymmetry": 0.64, "isotope": "35Cl", "quadrupole_coupling_size_MHz": 29.6, "highest_NQR_line_MHz": 15.7}, "Cl4": {"Vzz_1e21_V_per_m2": -9.87, "asymmetry": 0.44, "isotope": "35Cl", "quadrupole_coupling_size_MHz": 19.5, "highest_NQR_line_MHz": 10.1}}}, "ground_state": {"method": "r²SCAN+U+rVV10", "program": "dft", "energy_above_hull_meV_per_atom": 10, "magnetic_order": "ferromagnetic", "kind_of_order_is_decided_in_this_method": false}, "notes_on_the_results": {"notes": ["By Löwdin's projections in the DFT code, Ir's d orbitals hold 7.64 electrons, and dxy + dx²−y² − (dxz + dyz)/2 − dz² is +0.05, with z along the axis of Vzz. These counts move charge from anions to cations, so they compare only between sites with like neighbours, and to about 0.03 electron. A positive imbalance makes Vzz more positive, but uneven p orbitals, which aren't counted, often outweigh it.", "The gradient at Ir is less sure than the known error says.", "At Cu1, Cu2, Cu3, Cl1, Cl2, Cl3 and Cl4, a coarser mesh of k-points may change the gradient by up to a quarter, or by 0.04 × 10²¹ V/m² where it is small.", "The remaining notes are on the crystal's structure and ground state.", "The magnetic order is undecided, since the lowest states are too close to rank with confidence.", "The electrons with a U may settle in several states, and this is the lowest that a search found in this cell.", "The crystal comes out as a metal with its U, which suits insulators: a U favours moments, and an order of charges or orbitals that would open a gap can be missed."]}, "run_times": {"this_property": ["r²SCAN+U+rVV10 single point with electric field gradients (18 atoms, 605 k-points, spin-polarised): 5.0 min on 16 vCPUs (Intel Xeon).", "r²SCAN+U+rVV10 single point with electric field gradients on a coarser k-mesh as a check (18 atoms, 256 k-points, spin-polarised): 2.2 min on 16 vCPUs (Intel Xeon).", "r²SCAN+U+rVV10 single point (18 atoms, 256 k-points, spin-polarised): 2.1 min on 16 vCPUs (Intel Xeon).", "Together these used 2.5 vCPU-hours."]}}